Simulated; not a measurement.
{"material": "HfSi₂ on CdTe(001)", "family": "semiconductors under one contact", "design": {"semiconductor": "CdTe", "face": "(001)", "contact": "HfSi2"}, "name": "HfSi₂ on CdTe(001)", "semiconductor": "CdTe", "semiconductor_face": "(001)", "contact": "HfSi2", "contact_structure": "C49", "contact_space_group": "Cmcm", "spin": "none, so any magnetic order is left out", "terminating_element": null, "segregated_element": null, "method": "Periodic cells of alternating semiconductor and contact, each with two interfaces and its own orientation of the contact, which takes the strain. The learned potential PET-MAD chose each cell's endings and arrangement. Our DFT code then relaxed all but the semiconductor's middle in r²SCAN (with that build's own PAW datasets, at 480 eV). That build's own runs of the bulk crystals set its energies and levels against tables of the crystals' lattices, energies of formation and HSE06 band edges. Those tables and the comparison with measurements were made beforehand, with older builds of our DFT code. A barrier joins r²SCAN's Fermi level to the bulk's HSE06 band edges through the electrostatic potential in that middle, with spin–orbit coupling in the valence edge. It and the interface energy are means of the cell's two interfaces. The interface energy is against the bulk semiconductor and the strained contact, whose strain energy is the learned potential's, at the chemical potentials given, which are in the middle of any range that is left free, and against the pure element for any added atoms. That with no reservoir has each cell at the potentials that favour it least, of those that the two crystals allow. A relaxation has settled once its forces are under 0.12 eV/Å and the next step promises under 0.03 eV, or once they are under 0.35 eV/Å and two steps have gained under 0.03 eV.", "check_against_measurements": {"summary": "The calculated electron barriers were compared with 84 published values, for cleanly laid metals and a few silicides on 16 semiconductors, and their difference between two semiconductors under one contact was 0.42 eV off (root mean square), or 0.38 eV without two partly finished cases. Diamond, SiC, GaN and ZnO were then set aside, as their barriers had been 0.6 to 1.2 eV off in separate checks of changing the contact, and on the other eleven it was 0.30 eV off, against 0.58 eV for predicting none, with barriers that were 0.16 eV too low on average, and nearly 0.4 eV on ZnS, ZnTe and CdTe. The difference between two contacts on one III–V crystal was worse than predicting none, and so was that between two nitrides or other such compounds on Si or Ge. On Ge, counting a later comparison, six of the seven contacts that were calculated under 0.35 eV measure 0.49 to 0.60. The ordered alloys, InAs, GaSb, AlSb, AlP, BP, BAs, BeTe, CdSe, the polar faces of CdS, compound contacts on any of these but Si and Ge, hole barriers, interface energies and the effect of changing the face are unchecked.", "properties": {"electron barrier": {"bar": "missed, with an error in a change of 0.42 eV, against a bar of 0.40 and 1.50 for predicting no change, once two partly finished cases are counted", "least_change_taken_as_resolved": "0.45 eV"}}, "failed": {"a barrier's change between two contacts on one III–V crystal": "an error in a change of 0.22 eV, against a bar of 0.40 and 0.17 for predicting no change", "a barrier's change between two nitrides or other such compounds on Si or Ge": "an error in a change of 0.36 eV, against a bar of 0.40 and 0.26 for predicting no change"}}, "notes": ["every interface is clean and at 0 K; the search lets the outer 3 to 4 Å of each crystal mix, which for a reactive metal can take up most or all of the contact, as that may be only 11 Å thick", "the search is short and can miss the lowest arrangement, and the barriers have no image lowering or band bending", "the k-mesh is shifted to leave out the zone's centre, so states at a band's very edge aren't sampled; a negative barrier means that the Fermi level lies in the band, and its size is rough", "VASP supplied the band edges' small steps from the k-mesh to the true extrema, and the spin–orbit shift"], "caution": "Some of these results are doubtful; see the notes after them.", "electron_barrier_eV": 0.53, "hole_barrier_eV": 0.72, "hse06_band_gap_eV": 1.24, "interface_energy_J_per_m2": 0.45, "interface_energy_with_no_reservoir_J_per_m2": 1.29, "values_are": "means over the cells", "cells_without_a_result": 0, "barrier_standard_error_eV": 0.3, "barrier_standard_error_is": "from the difference between a cell's two interfaces", "chemical_potentials_against_the_elements_eV": {"Cd": -0.57, "Te": -0.57, "Hf": -0.84, "Si": -0.42}, "cells": [{"contact_face": "(010)", "contact_strains_percent": [0.7, 0.3], "area_angstrom2": 107.6, "formula": "Cd34Hf32Si48Te43", "electron_barrier_eV": 0.33, "hole_barrier_eV": 0.91, "interface_energy_J_per_m2": 0.26, "rough_electron_barriers_at_the_semiconductors_upper_and_lower_faces_from_the_field_in_its_middle_eV": [-0.09, 0.76], "depth_of_the_deepest_atom_whose_bonding_differs_from_the_bulks_angstrom": 3.4, "k_mesh": [4, 4, 1], "largest_force_eV_per_angstrom": 0.037, "relaxation_settled": true, "thickest_mixed_layer_angstrom": 0.0, "contact_atoms": 80, "contact_atoms_over_3.6_angstrom_from_the_semiconductors": 64, "structure_from_the_learned_potential": {"lattice_angstrom": [[4.639, 9.278, 0.0], [-9.278, 4.639, 0.0], [-2.176, -1.453, 37.783]], "species": ["Si", "Si", "Si", "Si", "Si", "Si", "Si", "Si", "Si", "Si", "Si", "Si", "Si", "Si", "Si", "Si", "Hf", "Hf", "Hf", "Hf", "Hf", "Hf", "Hf", "Hf", "Te", "Te", "Te", "Te", "Te", "Te", "Cd", "Cd", "Cd", "Cd", "Te", "Te", "Te", "Te", "Te", "Cd", "Cd", "Cd", "Cd", "Cd", "Te", "Te", "Te", "Te", "Te", "Cd", "Cd", "Cd", "Cd", "Cd", "Te", "Te", "Te", "Te", "Te", "Cd", "Cd", "Cd", "Cd", "Cd", "Te", "Te", "Te", "Te", "Te", "Cd", "Cd", "Cd", "Cd", "Cd", "Te", "Te", "Te", "Te", "Te", "Cd", "Cd", "Cd", "Cd", "Cd", "Te", "Te", "Te", "Te", "Te", "Cd", "Cd", "Cd", "Cd", "Cd", "Te", "Te", "Te", "Te", "Te", "Te", "Te", "Hf", "Hf", "Hf", "Hf", "Hf", "Hf", "Hf", "Hf", "Si", "Si", "Si", "Si", "Si", "Si", "Si", "Si", "Si", "Si", "Si", "Si", "Si", "Si", "Si", "Si", "Hf", "Hf", "Hf", "Hf", "Hf", "Hf", "Hf", "Hf", "Si", "Si", "Si", "Si", "Si", "Si", "Si", "Si", "Si", "Si", "Si", "Si", "Si", "Si", "Si", "Si", "Hf", "Hf", "Hf", "Hf", "Hf", "Hf", "Hf", "Hf"], "cartesian_positions_angstrom": [[2.352, 7.37, -15.005], [-2.293, 9.68, -15.004], [1.193, 10.828, -15.001], [-2.304, 3.874, -14.994], [-3.475, 7.369, -14.995], [-1.125, 11.996, -14.992], [-4.603, 10.86, -14.992], [3.528, 9.687, -14.993], [0.024, 2.734, -14.993], [-5.783, 8.543, -14.991], [0.023, 8.515, -14.99], [1.172, 5.057, -14.987], [-1.142, 6.202, -14.979], [-6.935, 6.224, -14.98], [-4.62, 5.046, -14.963], [-3.451, 13.169, -14.961], [-6.355, 10.299, -12.975], [1.808, 9.092, -12.973], [-1.761, 7.94, -12.962], [-0.579, 4.441, -12.954], [-2.838, 11.398, -12.954], [-8.67, 5.67, -12.941], [-4.024, 3.26, -12.931], [-5.209, 6.821, -12.921], [-0.523, 10.147, -11.562], [-4.065, 9.188, -11.545], [-1.702, 2.064, -11.505], [-2.83, 5.618, -11.492], [-6.431, 4.443, -11.482], [-7.549, 8.078, -11.48], [0.782, 6.904, -11.176], [-5.411, 12.47, -10.964], [-4.786, 4.647, -8.758], [0.184, 4.384, -8.559], [0.052, 7.046, -8.316], [-4.655, 11.527, -8.378], [-4.706, 7.27, -8.237], [0.036, 11.338, -8.121], [0.035, 1.784, -8.097], [2.479, 6.995, -6.614], [-2.292, 2.307, -6.523], [-2.443, 6.977, -6.572], [-2.387, 11.619, -6.632], [-6.921, 6.95, -6.509], [2.32, 9.278, -4.92], [-2.32, 4.639, -4.92], [-2.32, 9.278, -4.92], [-6.959, 4.639, -4.92], [-6.959, 9.278, -4.92], [-4.639, 9.278, -3.28], [0.0, 0.0, -3.28], [0.0, 4.639, -3.28], [0.0, 9.278, -3.28], [-4.639, 4.639, -3.28], [-4.639, 11.598, -1.64], [0.0, 2.32, -1.64], [0.0, 6.959, -1.64], [0.0, 11.598, -1.64], [-4.639, 6.959, -1.64], [-2.32, 6.959, 0.0], [-2.32, 11.598, 0.0], [-6.959, 6.959, 0.0], [2.32, 6.959, 0.0], [-2.32, 2.32, 0.0], [-2.32, 9.278, 1.64], [-6.959, 4.639, 1.64], [-6.959, 9.278, 1.64], [2.32, 9.278, 1.64], [-2.32, 4.639, 1.64], [0.0, 4.639, 3.28], [0.0, 9.278, 3.28], [-4.639, 4.639, 3.28], [-4.639, 9.278, 3.28], [0.0, 0.0, 3.28], [0.0, 6.959, 4.92], [0.0, 11.598, 4.92], [-4.639, 6.959, 4.92], [-4.639, 11.598, 4.92], [0.0, 2.32, 4.92], [-6.959, 7.129, 6.554], [2.312, 6.806, 6.551], [-2.321, 2.222, 6.486], [-2.308, 7.156, 6.514], [-2.32, 11.526, 6.553], [-2.683, 9.314, 8.274], [-2.218, 4.639, 8.048], [-6.644, 9.288, 8.346], [2.397, 9.208, 8.18], [-7.034, 4.7, 8.165], [-0.14, 9.264, 9.22], [-4.611, 4.751, 9.485], [0.169, 4.525, 9.509], [-4.576, 13.67, 10.083], [-5.624, 11.668, 11.856], [-7.981, 7.079, 11.985], [-4.489, 8.297, 12.013], [-2.183, 1.273, 12.068], [0.192, 5.933, 12.081], [-0.946, 9.38, 12.103], [-6.772, 3.542, 12.114], [-3.353, 4.78, 12.121], [-9.121, 4.752, 13.444], [-0.982, 3.567, 13.48], [-5.676, 5.947, 13.482], [-2.174, 7.103, 13.485], [-6.787, 9.369, 13.506], [-3.288, 10.521, 13.518], [1.342, 8.248, 13.522], [-4.467, 2.42, 13.524], [-3.899, 12.289, 15.514], [-1.58, 5.336, 15.518], [1.911, 6.487, 15.527], [-0.412, 1.85, 15.528], [-7.389, 5.334, 15.529], [3.078, 8.808, 15.53], [-0.413, 7.652, 15.535], [0.741, 4.168, 15.534], [-5.055, 9.971, 15.536], [-3.908, 6.495, 15.534], [-5.063, 4.186, 15.535], [-6.225, 7.658, 15.543], [-2.726, 8.813, 15.548], [-2.732, 3.018, 15.544], [-1.57, 11.119, 15.554], [0.75, 9.967, 15.555], [-5.628, 11.71, 17.65], [-4.473, 8.226, 17.662], [-0.99, 9.386, 17.67], [0.162, 5.909, 17.651], [-7.958, 7.067, 17.656], [-6.794, 3.596, 17.652], [-3.314, 4.756, 17.649], [-2.147, 1.275, 17.66], [-6.794, 9.391, 18.384], [-5.635, 5.91, 18.39], [-2.152, 7.068, 18.394], [-0.995, 3.595, 18.393], [-9.112, 4.748, 18.389], [-3.314, 10.552, 18.38], [-4.472, 2.436, 18.386], [1.331, 8.227, 18.385], [-5.047, 9.976, 19.948], [-3.896, 6.49, 19.953], [-0.406, 7.647, 19.956], [0.746, 4.182, 19.955], [-7.375, 5.335, 19.947], [-1.575, 11.134, 19.941], [-2.738, 3.018, 19.952], [3.071, 8.815, 19.954], [-6.215, 7.654, 20.665], [-5.064, 4.171, 20.679], [-1.58, 5.332, 20.673], [-0.412, 1.859, 20.67], [-3.886, 12.296, 20.685], [-2.728, 8.81, 20.666], [0.747, 9.974, 20.664], [1.922, 6.498, 20.672]]}, "structure_relaxed_in_r2scan": {"lattice_angstrom": [[4.639, 9.278, 0.0], [-9.278, 4.639, 0.0], [-2.183, -1.453, 37.863]], "species": ["Si", "Si", "Si", "Si", "Si", "Si", "Si", "Si", "Si", "Si", "Si", "Si", "Si", "Si", "Si", "Si", "Hf", "Hf", "Hf", "Hf", "Hf", "Hf", "Hf", "Hf", "Te", "Te", "Te", "Te", "Te", "Te", "Cd", "Cd", "Cd", "Cd", "Te", "Te", "Te", "Te", "Te", "Cd", "Cd", "Cd", "Cd", "Cd", "Te", "Te", "Te", "Te", "Te", "Cd", "Cd", "Cd", "Cd", "Cd", "Te", "Te", "Te", "Te", "Te", "Cd", "Cd", "Cd", "Cd", "Cd", "Te", "Te", "Te", "Te", "Te", "Cd", "Cd", "Cd", "Cd", "Cd", "Te", "Te", "Te", "Te", "Te", "Cd", "Cd", "Cd", "Cd", "Cd", "Te", "Te", "Te", "Te", "Te", "Cd", "Cd", "Cd", "Cd", "Cd", "Te", "Te", "Te", "Te", "Te", "Te", "Te", "Hf", "Hf", "Hf", "Hf", "Hf", "Hf", "Hf", "Hf", "Si", "Si", "Si", "Si", "Si", "Si", "Si", "Si", "Si", "Si", "Si", "Si", "Si", "Si", "Si", "Si", "Hf", "Hf", "Hf", "Hf", "Hf", "Hf", "Hf", "Hf", "Si", "Si", "Si", "Si", "Si", "Si", "Si", "Si", "Si", "Si", "Si", "Si", "Si", "Si", "Si", "Si", "Hf", "Hf", "Hf", "Hf", "Hf", "Hf", "Hf", "Hf"], "cartesian_positions_angstrom": [[2.353, 7.361, -15.027], [-2.289, 9.673, -15.019], [1.199, 10.817, -15.023], [-2.299, 3.864, -15.017], [-3.469, 7.358, -15.017], [-1.121, 11.99, -15.015], [-4.598, 10.859, -15.022], [3.533, 9.676, -15.022], [0.029, 2.724, -15.01], [-5.782, 8.539, -15.012], [0.026, 8.502, -15.016], [1.177, 5.051, -15.011], [-1.138, 6.193, -15.008], [-6.926, 6.217, -15.003], [-4.611, 5.04, -14.988], [-3.443, 13.166, -14.992], [-6.348, 10.316, -12.992], [1.823, 9.067, -12.993], [-1.756, 7.918, -12.981], [-0.585, 4.438, -12.972], [-2.843, 11.406, -12.969], [-8.664, 5.654, -12.958], [-4.016, 3.244, -12.943], [-5.208, 6.825, -12.933], [-0.51, 10.112, -11.577], [-4.059, 9.192, -11.559], [-1.696, 2.032, -11.511], [-2.833, 5.598, -11.489], [-6.416, 4.447, -11.482], [-7.553, 8.115, -11.481], [0.783, 6.911, -11.161], [-5.414, 12.462, -10.981], [-4.806, 4.661, -8.792], [0.189, 4.394, -8.551], [0.028, 7.061, -8.316], [-4.653, 11.534, -8.376], [-4.713, 7.289, -8.217], [0.045, 11.349, -8.117], [0.032, 1.793, -8.078], [2.462, 6.996, -6.634], [-2.292, 2.312, -6.524], [-2.453, 6.971, -6.573], [-2.384, 11.62, -6.649], [-6.929, 6.948, -6.506], [2.32, 9.278, -4.92], [-2.32, 4.639, -4.92], [-2.32, 9.278, -4.92], [-6.959, 4.639, -4.92], [-6.959, 9.278, -4.92], [-4.639, 9.278, -3.28], [0.0, 0.0, -3.28], [0.0, 4.639, -3.28], [0.0, 9.278, -3.28], [-4.639, 4.639, -3.28], [-4.639, 11.598, -1.64], [0.0, 2.32, -1.64], [0.0, 6.959, -1.64], [0.0, 11.598, -1.64], [-4.639, 6.959, -1.64], [-2.32, 6.959, 0.0], [-2.32, 11.598, 0.0], [-6.959, 6.959, 0.0], [2.32, 6.959, 0.0], [-2.32, 2.32, 0.0], [-2.32, 9.278, 1.64], [-6.959, 4.639, 1.64], [-6.959, 9.278, 1.64], [2.32, 9.278, 1.64], [-2.32, 4.639, 1.64], [0.0, 4.639, 3.28], [0.0, 9.278, 3.28], [-4.639, 4.639, 3.28], [-4.639, 9.278, 3.28], [0.0, 0.0, 3.28], [0.0, 6.959, 4.92], [0.0, 11.598, 4.92], [-4.639, 6.959, 4.92], [-4.639, 11.598, 4.92], [0.0, 2.32, 4.92], [-6.958, 7.134, 6.563], [2.311, 6.821, 6.555], [-2.324, 2.229, 6.488], [-2.312, 7.16, 6.507], [-2.316, 11.544, 6.557], [-2.672, 9.322, 8.258], [-2.25, 4.649, 8.032], [-6.65, 9.306, 8.35], [2.381, 9.224, 8.171], [-7.044, 4.713, 8.156], [-0.14, 9.284, 9.245], [-4.638, 4.766, 9.515], [0.136, 4.59, 9.471], [-4.594, 13.605, 10.094], [-5.625, 11.659, 11.84], [-7.976, 7.076, 11.961], [-4.492, 8.322, 11.993], [-2.188, 1.249, 12.071], [0.223, 5.939, 12.041], [-0.94, 9.377, 12.083], [-6.764, 3.507, 12.116], [-3.347, 4.784, 12.099], [-9.112, 4.744, 13.425], [-0.976, 3.569, 13.47], [-5.675, 5.944, 13.474], [-2.162, 7.11, 13.482], [-6.791, 9.355, 13.516], [-3.271, 10.494, 13.539], [1.324, 8.239, 13.542], [-4.461, 2.412, 13.528], [-3.896, 12.286, 15.51], [-1.584, 5.325, 15.518], [1.916, 6.478, 15.527], [-0.408, 1.842, 15.518], [-7.381, 5.324, 15.524], [3.086, 8.804, 15.528], [-0.412, 7.647, 15.541], [0.746, 4.16, 15.53], [-5.056, 9.964, 15.537], [-3.899, 6.485, 15.527], [-5.048, 4.191, 15.527], [-6.224, 7.646, 15.535], [-2.718, 8.804, 15.555], [-2.717, 3.027, 15.538], [-1.566, 11.111, 15.558], [0.749, 9.961, 15.556], [-5.63, 11.706, 17.652], [-4.473, 8.221, 17.664], [-0.99, 9.383, 17.675], [0.165, 5.905, 17.656], [-7.958, 7.06, 17.653], [-6.797, 3.591, 17.654], [-3.312, 4.753, 17.654], [-2.144, 1.266, 17.656], [-6.793, 9.387, 18.4], [-5.636, 5.907, 18.413], [-2.151, 7.064, 18.412], [-0.992, 3.589, 18.405], [-9.112, 4.744, 18.412], [-3.315, 10.547, 18.402], [-4.473, 2.43, 18.403], [1.332, 8.221, 18.405], [-5.051, 9.968, 19.961], [-3.895, 6.484, 19.967], [-0.409, 7.641, 19.97], [0.746, 4.172, 19.965], [-7.376, 5.326, 19.966], [-1.577, 11.128, 19.959], [-2.735, 3.007, 19.957], [3.069, 8.808, 19.966], [-6.217, 7.649, 20.723], [-5.062, 4.162, 20.729], [-1.58, 5.323, 20.717], [-0.413, 1.853, 20.727], [-3.89, 12.288, 20.736], [-2.731, 8.803, 20.725], [0.744, 9.964, 20.72], [1.917, 6.49, 20.715]]}}, {"contact_face": "(110)", "contact_strains_percent": [0.7, -2.4], "area_angstrom2": 107.6, "formula": "Cd35Hf32Si48Te42", "electron_barrier_eV": 0.72, "hole_barrier_eV": 0.53, "interface_energy_J_per_m2": 0.63, "rough_electron_barriers_at_the_semiconductors_upper_and_lower_faces_from_the_field_in_its_middle_eV": [0.29, 1.14], "k_mesh": [4, 4, 1], "largest_force_eV_per_angstrom": 0.082, "relaxation_settled": true, "thickest_mixed_layer_angstrom": 0.0, "contact_atoms": 80, "contact_atoms_over_3.6_angstrom_from_the_semiconductors": 58, "structure_from_the_learned_potential": {"lattice_angstrom": [[4.639, 9.278, 0.0], [-9.278, 4.639, 0.0], [1.746, 4.07, 37.805]], "species": ["Si", "Si", "Si", "Si", "Si", "Si", "Si", "Si", "Si", "Si", "Si", "Si", "Si", "Si", "Si", "Si", "Hf", "Hf", "Hf", "Hf", "Hf", "Hf", "Hf", "Hf", "Cd", "Te", "Te", "Te", "Te", "Te", "Cd", "Te", "Cd", "Cd", "Cd", "Te", "Te", "Te", "Te", "Te", "Cd", "Cd", "Cd", "Cd", "Cd", "Te", "Te", "Te", "Te", "Te", "Cd", "Cd", "Cd", "Cd", "Cd", "Te", "Te", "Te", "Te", "Te", "Cd", "Cd", "Cd", "Cd", "Cd", "Te", "Te", "Te", "Te", "Te", "Cd", "Cd", "Cd", "Cd", "Cd", "Te", "Te", "Te", "Te", "Te", "Cd", "Cd", "Cd", "Cd", "Cd", "Te", "Te", "Te", "Te", "Te", "Cd", "Cd", "Cd", "Cd", "Cd", "Te", "Te", "Te", "Te", "Te", "Te", "Hf", "Hf", "Hf", "Hf", "Hf", "Hf", "Hf", "Hf", "Si", "Si", "Si", "Si", "Si", "Si", "Si", "Si", "Si", "Si", "Si", "Si", "Si", "Si", "Si", "Si", "Hf", "Hf", "Hf", "Hf", "Hf", "Hf", "Hf", "Hf", "Si", "Si", "Si", "Si", "Si", "Si", "Si", "Si", "Si", "Si", "Si", "Si", "Si", "Si", "Si", "Si", "Hf", "Hf", "Hf", "Hf", "Hf", "Hf", "Hf", "Hf"], "cartesian_positions_angstrom": [[-3.938, 9.312, -16.186], [-0.46, 10.467, -16.168], [-1.648, 2.341, -16.162], [-7.451, 8.16, -16.139], [-4.848, 6.13, -15.501], [-1.343, 7.297, -15.497], [2.139, 8.481, -15.486], [-8.314, 4.997, -15.482], [-6.094, 4.145, -15.1], [-4.921, 12.277, -15.077], [-2.625, 5.286, -15.079], [0.85, 6.482, -15.073], [-5.765, 9.141, -14.533], [-0.082, 3.328, -14.54], [-2.334, 10.275, -14.527], [-3.522, 2.168, -14.532], [-3.444, 7.76, -13.976], [0.036, 8.971, -13.906], [-6.96, 6.687, -13.889], [-1.14, 0.879, -13.878], [-3.06, 12.588, -13.245], [2.682, 6.802, -13.237], [-4.263, 4.456, -13.204], [-0.823, 5.608, -13.167], [-4.067, 9.949, -12.119], [1.536, 4.679, -11.756], [-5.049, 6.761, -11.758], [-1.565, 7.984, -11.702], [-8.486, 5.546, -11.675], [1.934, 9.038, -11.633], [-1.015, 11.666, -11.19], [-2.254, 3.876, -11.273], [-4.813, 12.225, -10.602], [0.102, 4.611, -9.068], [-4.101, 4.716, -9.006], [-0.072, 11.363, -8.394], [0.031, 7.2, -8.262], [0.049, 2.046, -8.184], [-4.521, 7.228, -8.124], [-4.68, 11.216, -8.101], [2.264, 6.969, -6.58], [-2.229, 2.301, -6.572], [-2.201, 6.973, -6.542], [-2.323, 11.625, -6.616], [-6.888, 6.951, -6.575], [2.32, 9.278, -4.92], [-2.32, 4.639, -4.92], [-2.32, 9.278, -4.92], [-6.959, 4.639, -4.92], [-6.959, 9.278, -4.92], [-4.639, 9.278, -3.28], [0.0, 0.0, -3.28], [0.0, 4.639, -3.28], [0.0, 9.278, -3.28], [-4.639, 4.639, -3.28], [-4.639, 11.598, -1.64], [0.0, 2.32, -1.64], [0.0, 6.959, -1.64], [0.0, 11.598, -1.64], [-4.639, 6.959, -1.64], [-2.32, 6.959, 0.0], [-2.32, 11.598, 0.0], [-6.959, 6.959, 0.0], [2.32, 6.959, 0.0], [-2.32, 2.32, 0.0], [-2.32, 9.278, 1.64], [-6.959, 4.639, 1.64], [-6.959, 9.278, 1.64], [2.32, 9.278, 1.64], [-2.32, 4.639, 1.64], [0.0, 4.639, 3.28], [0.0, 9.278, 3.28], [-4.639, 4.639, 3.28], [-4.639, 9.278, 3.28], [0.0, 0.0, 3.28], [0.0, 6.959, 4.92], [0.0, 11.598, 4.92], [-4.639, 6.959, 4.92], [-4.639, 11.598, 4.92], [0.0, 2.32, 4.92], [-6.977, 7.043, 6.628], [2.31, 6.877, 6.559], [-2.319, 2.059, 6.461], [-2.334, 7.034, 6.492], [-2.346, 11.684, 6.586], [2.7, 9.177, 8.137], [-2.212, 4.564, 7.902], [-6.693, 9.292, 8.289], [-2.386, 9.32, 8.224], [-7.037, 4.649, 8.476], [0.214, 9.305, 9.227], [-4.461, 4.268, 9.44], [0.102, 4.735, 9.443], [-3.073, 9.499, 10.998], [-7.305, 4.751, 11.383], [0.294, 11.268, 11.384], [-0.107, 7.217, 11.577], [3.566, 8.417, 11.676], [-3.802, 6.065, 11.673], [-0.809, 3.518, 11.91], [-6.55, 9.39, 12.051], [-2.096, 1.317, 13.216], [-0.959, 9.426, 13.243], [-7.811, 7.144, 13.338], [-4.336, 8.273, 13.364], [-1.68, 5.983, 13.799], [1.833, 7.19, 13.82], [-5.224, 4.894, 13.94], [-4.013, 13.041, 13.999], [-1.687, 11.708, 14.544], [-2.878, 3.585, 14.567], [-5.042, 10.594, 14.568], [0.686, 4.772, 14.577], [0.915, 9.705, 15.067], [-0.239, 1.588, 15.118], [-2.496, 8.513, 15.16], [-5.967, 7.355, 15.181], [-0.294, 7.672, 15.446], [-3.757, 6.496, 15.505], [3.134, 8.873, 15.5], [-7.291, 5.415, 15.544], [-1.224, 4.563, 16.151], [2.304, 5.748, 16.161], [-4.712, 3.397, 16.19], [-3.49, 11.54, 16.235], [-1.133, 10.182, 16.784], [-4.613, 9.04, 16.776], [-2.327, 2.074, 16.769], [1.168, 3.25, 16.769], [-1.966, 6.886, 17.483], [-5.451, 5.728, 17.497], [1.49, 8.053, 17.476], [-8.946, 4.579, 17.495], [0.396, 5.583, 18.043], [-3.086, 4.414, 18.051], [-5.411, 11.388, 18.058], [-1.932, 12.536, 18.072], [-0.495, 2.436, 18.718], [0.666, 10.553, 18.728], [-6.291, 8.238, 18.719], [-2.811, 9.398, 18.727], [-7.56, 6.24, 19.101], [2.876, 9.714, 19.098], [-4.077, 7.398, 19.09], [-0.599, 8.552, 19.094], [-3.802, 12.37, 19.785], [1.994, 6.571, 19.769], [-4.952, 4.245, 19.78], [-1.483, 5.4, 19.767], [-1.43, 11.042, 20.339], [-4.92, 9.896, 20.33], [-2.581, 2.927, 20.336], [0.892, 4.093, 20.328], [-2.263, 7.742, 21.033], [-5.737, 6.592, 21.044], [1.212, 8.904, 21.042], [0.054, 0.795, 21.057]]}, "structure_relaxed_in_r2scan": {"lattice_angstrom": [[4.639, 9.278, 0.0], [-9.278, 4.639, 0.0], [1.747, 4.064, 37.851]], "species": ["Si", "Si", "Si", "Si", "Si", "Si", "Si", "Si", "Si", "Si", "Si", "Si", "Si", "Si", "Si", "Si", "Hf", "Hf", "Hf", "Hf", "Hf", "Hf", "Hf", "Hf", "Cd", "Te", "Te", "Te", "Te", "Te", "Cd", "Te", "Cd", "Cd", "Cd", "Te", "Te", "Te", "Te", "Te", "Cd", "Cd", "Cd", "Cd", "Cd", "Te", "Te", "Te", "Te", "Te", "Cd", "Cd", "Cd", "Cd", "Cd", "Te", "Te", "Te", "Te", "Te", "Cd", "Cd", "Cd", "Cd", "Cd", "Te", "Te", "Te", "Te", "Te", "Cd", "Cd", "Cd", "Cd", "Cd", "Te", "Te", "Te", "Te", "Te", "Cd", "Cd", "Cd", "Cd", "Cd", "Te", "Te", "Te", "Te", "Te", "Cd", "Cd", "Cd", "Cd", "Cd", "Te", "Te", "Te", "Te", "Te", "Te", "Hf", "Hf", "Hf", "Hf", "Hf", "Hf", "Hf", "Hf", "Si", "Si", "Si", "Si", "Si", "Si", "Si", "Si", "Si", "Si", "Si", "Si", "Si", "Si", "Si", "Si", "Hf", "Hf", "Hf", "Hf", "Hf", "Hf", "Hf", "Hf", "Si", "Si", "Si", "Si", "Si", "Si", "Si", "Si", "Si", "Si", "Si", "Si", "Si", "Si", "Si", "Si", "Hf", "Hf", "Hf", "Hf", "Hf", "Hf", "Hf", "Hf"], "cartesian_positions_angstrom": [[-3.938, 9.32, -16.201], [-0.471, 10.475, -16.198], [-1.649, 2.357, -16.19], [-7.45, 8.169, -16.166], [-4.838, 6.12, -15.522], [-1.353, 7.276, -15.501], [2.135, 8.472, -15.509], [-8.302, 5.005, -15.506], [-6.071, 4.123, -15.13], [-4.918, 12.278, -15.085], [-2.615, 5.244, -15.093], [0.846, 6.46, -15.094], [-5.756, 9.133, -14.544], [-0.087, 3.318, -14.553], [-2.338, 10.285, -14.529], [-3.529, 2.164, -14.551], [-3.466, 7.757, -13.979], [0.036, 8.973, -13.917], [-6.96, 6.689, -13.9], [-1.137, 0.879, -13.904], [-3.025, 12.629, -13.261], [2.66, 6.79, -13.259], [-4.271, 4.452, -13.217], [-0.84, 5.594, -13.174], [-4.03, 10.022, -12.13], [1.554, 4.633, -11.792], [-5.039, 6.76, -11.777], [-1.59, 8.003, -11.721], [-8.517, 5.57, -11.699], [1.938, 9.031, -11.661], [-1.025, 11.697, -11.143], [-2.287, 3.863, -11.26], [-4.811, 12.264, -10.58], [0.112, 4.623, -9.054], [-4.077, 4.697, -8.974], [-0.06, 11.349, -8.36], [0.027, 7.215, -8.273], [0.056, 2.052, -8.183], [-4.53, 7.22, -8.139], [-4.682, 11.18, -8.111], [2.258, 6.97, -6.583], [-2.214, 2.307, -6.561], [-2.209, 6.974, -6.55], [-2.328, 11.627, -6.613], [-6.884, 6.953, -6.57], [2.32, 9.278, -4.92], [-2.32, 4.639, -4.92], [-2.32, 9.278, -4.92], [-6.959, 4.639, -4.92], [-6.959, 9.278, -4.92], [-4.639, 9.278, -3.28], [0.0, 0.0, -3.28], [0.0, 4.639, -3.28], [0.0, 9.278, -3.28], [-4.639, 4.639, -3.28], [-4.639, 11.598, -1.64], [0.0, 2.32, -1.64], [0.0, 6.959, -1.64], [0.0, 11.598, -1.64], [-4.639, 6.959, -1.64], [-2.32, 6.959, 0.0], [-2.32, 11.598, 0.0], [-6.959, 6.959, 0.0], [2.32, 6.959, 0.0], [-2.32, 2.32, 0.0], [-2.32, 9.278, 1.64], [-6.959, 4.639, 1.64], [-6.959, 9.278, 1.64], [2.32, 9.278, 1.64], [-2.32, 4.639, 1.64], [0.0, 4.639, 3.28], [0.0, 9.278, 3.28], [-4.639, 4.639, 3.28], [-4.639, 9.278, 3.28], [0.0, 0.0, 3.28], [0.0, 6.959, 4.92], [0.0, 11.598, 4.92], [-4.639, 6.959, 4.92], [-4.639, 11.598, 4.92], [0.0, 2.32, 4.92], [-6.971, 7.04, 6.607], [2.306, 6.885, 6.556], [-2.323, 2.045, 6.454], [-2.332, 7.032, 6.48], [-2.343, 11.675, 6.581], [2.707, 9.174, 8.143], [-2.213, 4.566, 7.874], [-6.657, 9.287, 8.264], [-2.386, 9.308, 8.219], [-7.024, 4.649, 8.47], [0.218, 9.34, 9.21], [-4.45, 4.283, 9.432], [0.134, 4.649, 9.375], [-3.035, 9.472, 11.002], [-7.271, 4.664, 11.401], [0.263, 11.265, 11.353], [-0.127, 7.211, 11.587], [3.585, 8.43, 11.697], [-3.839, 6.059, 11.686], [-0.81, 3.505, 11.809], [-6.512, 9.432, 12.036], [-2.119, 1.344, 13.219], [-0.938, 9.419, 13.252], [-7.853, 7.237, 13.339], [-4.333, 8.277, 13.374], [-1.677, 5.972, 13.81], [1.813, 7.208, 13.827], [-5.207, 4.874, 13.956], [-4.012, 13.019, 14.011], [-1.68, 11.697, 14.557], [-2.868, 3.59, 14.582], [-5.059, 10.593, 14.577], [0.664, 4.801, 14.608], [0.907, 9.761, 15.082], [-0.253, 1.622, 15.112], [-2.506, 8.532, 15.159], [-5.972, 7.353, 15.183], [-0.294, 7.685, 15.468], [-3.748, 6.497, 15.52], [3.122, 8.898, 15.493], [-7.307, 5.432, 15.521], [-1.222, 4.558, 16.181], [2.3, 5.746, 16.181], [-4.709, 3.386, 16.211], [-3.493, 11.529, 16.243], [-1.139, 10.181, 16.806], [-4.621, 9.041, 16.789], [-2.322, 2.078, 16.798], [1.165, 3.255, 16.779], [-1.962, 6.882, 17.498], [-5.453, 5.72, 17.501], [1.498, 8.055, 17.482], [-8.948, 4.578, 17.495], [0.397, 5.588, 18.061], [-3.083, 4.41, 18.072], [-5.415, 11.385, 18.066], [-1.93, 12.53, 18.077], [-0.497, 2.441, 18.742], [0.666, 10.55, 18.748], [-6.288, 8.23, 18.736], [-2.81, 9.384, 18.744], [-7.567, 6.246, 19.113], [2.878, 9.716, 19.12], [-4.077, 7.389, 19.106], [-0.594, 8.546, 19.108], [-3.81, 12.373, 19.812], [1.993, 6.58, 19.791], [-4.958, 4.245, 19.803], [-1.49, 5.4, 19.792], [-1.439, 11.041, 20.364], [-4.922, 9.899, 20.343], [-2.589, 2.922, 20.375], [0.895, 4.101, 20.346], [-2.259, 7.738, 21.049], [-5.74, 6.582, 21.062], [1.216, 8.904, 21.071], [0.058, 0.791, 21.088]]}}], "notes_on_the_results": {"notes": ["in cells 1 and 2 the two interfaces together are rich in the semiconductor's anions, as the search could choose among a face's endings and add atoms; a real contact with fewer to draw on could have another barrier", "at electron barriers under 0.12 eV the Fermi level is inside r²SCAN's own conduction band, whose electrons may hold the barrier up", "the search could add or remove atoms at the chemical potentials given, as if from a reservoir, and the interface energy includes what that gained; had the two crystals been their only source, with pure elements left over, the same cells would give 1.29 J/m², or less if those elements reacted in turn", "the calculated gap is 0.2 to 0.4 eV narrower than the measured one"]}, "run_times": ["structure search with the learned potential PET-MAD, 3 runs (157 to 168 atoms): 776 to 1,134 s each on 16 vCPUs (AMD EPYC, Intel Xeon).", "r²SCAN relaxation of a contact's cell in our DFT code, 2 runs (157 atoms): 104 to 196 s each on 32 vCPUs (AMD EPYC).", "r²SCAN single point of a contact's cell in our DFT code, 2 runs (157 atoms): 156 to 210 s each on 32 vCPUs (AMD EPYC).", "r²SCAN single point of the bulk semiconductor in our DFT code (2 atoms): 3 s on 16 vCPUs (AMD EPYC).", "r²SCAN single points of the bulk references in our DFT code, 2 runs (2 to 6 atoms): 3 to 7 s each on 8 vCPUs (AMD EPYC).", "r²SCAN single points of the bulk references in our DFT code, 4 runs (2 to 3 atoms): 4 to 6 s each on 16 vCPUs (AMD EPYC)."]}